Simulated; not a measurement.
{"series": "Ba on B's site in different crystals", "what_changes": "the host, in order of its band gap", "about": "These values are gathered from the members' own records, and the series may have further members that aren't given here. A pair of members is compared in the methods that have both. The methods disagree on it if two put it in opposite orders, each by more than any stated margin, and it's otherwise too close to tell if one is within that margin. Signs are counted likewise. A percentage is null where the mean size is within the margin. Agreement between methods doesn't show that they're right.", "quantities": [{"quantity": "the donor level, at which it stops being positive, in eV below the conduction-band bottom", "methods_and_checks": ["Each member is one guest atom in a supercell at one k-point, corrected for the cell's size, and usually by a larger cell in r²SCAN, which in narrow gaps has four. With VASP its structures were searched for in PBEsol and relaxed in r²SCAN, with rVV10 where that is named. The hybrids HSE06 and DD-RSH-CAM, in our DFT code, start mainly from those and from each other's, and r²SCAN's levels are set against HSE06's band edges, so the three aren't independent. Spin–orbit coupling is left out. Where an element has several sites, members may be on different ones. A value that isn't settled is left out, and the members' own records have further doubts. On 104 measured levels r²SCAN was 14% of the gap off on average, which passed our mark. It missed on 3d metals on a site and in Ge. On 105 measured levels HSE06 was 13% of the gap off on average, which passed our mark. It missed on 3d metals on a site, on interstitials and in Ge. On 98 measured levels DD-RSH-CAM was 16% of the gap off on average, which passed our mark. It missed on 3d metals on a site, on interstitials, in Ge, on single acceptors, on interstitial hydrogen and on 3d metals. The tests of the method as it's run here weren't blind: the calculation, and our rules for which values count, were refined after results on those cases had been seen, though nothing was fitted to them. In earlier blind tests against measurement, all three passed our mark on hydrogen and missed it on single donors, and r²SCAN passed it on 3d metals and missed it on single acceptors. A level in the gap is never negative, so the tally of signs says nothing here."], "members": [{"member": "BAs (F-43m)", "r²SCAN": 1.39, "HSE06": 1.41, "DD-RSH-CAM": 1.39}, {"member": "BP (F-43m)", "r²SCAN": 1.4, "HSE06": 1.44, "DD-RSH-CAM": 1.43}, {"member": "Al7BN8 (Cm)", "note": "It isn't settled in r²SCAN.", "HSE06": 4.46, "DD-RSH-CAM": 4.67}], "agreement": {"margin": 0.05, "all methods": {"on_each_member's_sign": {"agree": 3, "disagree": 0}, "on_each_pair's_order": {"agree": 2, "disagree": 0, "too_close_to_tell": 1}}, "DD-RSH-CAM against HSE06": {"on_each_member's_sign": {"agree": 3, "disagree": 0}, "on_each_pair's_order": {"agree": 2, "disagree": 0, "too_close_to_tell": 1}, "mean_difference": 0.06, "mean_absolute_difference_as_percent_of_the_mean_size": 3.3, "mean_absolute_difference_in_changes_between_members_as_percent_of_their_mean_size": 7.5}, "r²SCAN against HSE06": {"on_each_member's_sign": {"agree": 2, "disagree": 0}, "on_each_pair's_order": {"agree": 0, "disagree": 0, "too_close_to_tell": 1}, "mean_difference": -0.03, "mean_absolute_difference_as_percent_of_the_mean_size": 2.1, "mean_absolute_difference_in_changes_between_members_as_percent_of_their_mean_size": null}}}, {"quantity": "the acceptor level, at which it turns negative, in eV above the valence-band top", "methods_and_checks": ["Each member is one guest atom in a supercell at one k-point, corrected for the cell's size, and usually by a larger cell in r²SCAN, which in narrow gaps has four. With VASP its structures were searched for in PBEsol and relaxed in r²SCAN, with rVV10 where that is named. The hybrids HSE06 and DD-RSH-CAM, in our DFT code, start mainly from those and from each other's, and r²SCAN's levels are set against HSE06's band edges, so the three aren't independent. Spin–orbit coupling is left out. Where an element has several sites, members may be on different ones. A value that isn't settled is left out, and the members' own records have further doubts. On 104 measured levels r²SCAN was 14% of the gap off on average, which passed our mark. It missed on 3d metals on a site and in Ge. On 105 measured levels HSE06 was 13% of the gap off on average, which passed our mark. It missed on 3d metals on a site, on interstitials and in Ge. On 98 measured levels DD-RSH-CAM was 16% of the gap off on average, which passed our mark. It missed on 3d metals on a site, on interstitials, in Ge, on single acceptors, on interstitial hydrogen and on 3d metals. The tests of the method as it's run here weren't blind: the calculation, and our rules for which values count, were refined after results on those cases had been seen, though nothing was fitted to them. In earlier blind tests against measurement, all three passed our mark on hydrogen and missed it on single donors, and r²SCAN passed it on 3d metals and missed it on single acceptors. A level in the gap is never negative, so the tally of signs says nothing here."], "members": [{"member": "BAs (F-43m)", "r²SCAN": 1.04, "HSE06": 0.98, "DD-RSH-CAM": 0.95}, {"member": "BP (F-43m)", "r²SCAN": 1.23, "HSE06": 1.14, "DD-RSH-CAM": 1.13}, {"member": "Al7BN8 (Cm)", "note": "It rests on a trapped carrier's orbital in r²SCAN.", "r²SCAN": 1.21, "HSE06": 0.81, "DD-RSH-CAM": 1.44}, {"member": "BN (P6_3/mmc)", "note": "It rests on a trapped carrier's orbital in r²SCAN+rVV10.", "r²SCAN+rVV10": 2.71, "HSE06": 2.1, "DD-RSH-CAM": 2.76}], "agreement": {"margin": 0.05, "all methods": {"on_each_member's_sign": {"agree": 4, "disagree": 0}, "on_each_pair's_order": {"agree": 4, "disagree": 2}}, "DD-RSH-CAM against HSE06": {"on_each_member's_sign": {"agree": 4, "disagree": 0}, "on_each_pair's_order": {"agree": 4, "disagree": 2}, "mean_difference": 0.312, "mean_absolute_difference_as_percent_of_the_mean_size": 26.4, "mean_absolute_difference_in_changes_between_members_as_percent_of_their_mean_size": 67.2}, "r²SCAN against HSE06": {"on_each_member's_sign": {"agree": 3, "disagree": 0}, "on_each_pair's_order": {"agree": 1, "disagree": 1, "too_close_to_tell": 1}, "mean_difference": 0.183, "mean_absolute_difference_as_percent_of_the_mean_size": 18.8, "mean_absolute_difference_in_changes_between_members_as_percent_of_their_mean_size": 103.0}}}, {"quantity": "formation energy from the elements at 0 K, with the Fermi level in mid-gap, in eV", "methods_and_checks": ["The guest comes from its element at 0 K, and any atom that it replaces returns to its own, so no compound limits their chemical potentials. The Fermi level is in the middle of HSE06's gap, and each method has its own lowest charge there. The elements have r²SCAN's structures and magnetic orders in each method, but for weak moments and moves worth under 0.05 eV, and any change that r²SCAN found in a larger supercell is added in each. Unless it's noted otherwise, the r²SCAN and rev-vdW-DF2 values are VASP's, shifted by our DFT code's difference from it on single points in r²SCAN. The HSE06 value comes from the same code and supercells as its levels, with no dispersion forces. The rev-vdW-DF2 value comes from single points in VASP on r²SCAN's structures and spins, at each charge within 0.5 eV of the lowest in r²SCAN. HSE06's and rev-vdW-DF2's formation energies haven't been checked against measurements."], "members": [{"member": "BAs (F-43m)", "r²SCAN": 7.27, "HSE06": 7.31, "rev-vdW-DF2": 6.83}, {"member": "BP (F-43m)", "r²SCAN": 9.23, "HSE06": 9.22, "rev-vdW-DF2": 8.67}, {"member": "Al7BN8 (Cm)", "r²SCAN": 1.95, "HSE06": 1.84, "rev-vdW-DF2": 2.0}, {"member": "BN (P6_3/mmc)", "r²SCAN+rVV10": 6.44, "rev-vdW-DF2": 6.12}, {"member": "BN (F-43m)", "note": "HSE06 isn't given the part of the larger supercell's change that it has already gained.", "r²SCAN": 19.46, "HSE06": 19.09, "rev-vdW-DF2": 18.6}], "agreement": {"margin": 0.1, "all methods": {"on_each_member's_sign": {"agree": 5, "disagree": 0}, "on_each_pair's_order": {"agree": 6, "disagree": 0}}, "r²SCAN against rev-vdW-DF2": {"on_each_member's_sign": {"agree": 4, "disagree": 0}, "on_each_pair's_order": {"agree": 6, "disagree": 0}, "mean_difference": 0.452, "mean_absolute_difference_as_percent_of_the_mean_size": 5.3, "mean_absolute_difference_in_changes_between_members_as_percent_of_their_mean_size": 5.5}, "HSE06 against rev-vdW-DF2": {"on_each_member's_sign": {"agree": 4, "disagree": 0}, "on_each_pair's_order": {"agree": 6, "disagree": 0}, "mean_difference": 0.34, "mean_absolute_difference_as_percent_of_the_mean_size": 4.7, "mean_absolute_difference_in_changes_between_members_as_percent_of_their_mean_size": 4.1}}}]}